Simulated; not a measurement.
{"formula": "Eu2B5O9(OH)·H2O", "space_group": "P1", "property": "relaxed structure and formation energy", "method": {"name": "r²SCAN", "program": "dft", "known_error": "On oxides and halides in our tests, it missed measured formation enthalpies by 0.07 eV per atom and volumes by 1% on average. Its competing phases and elements may have used any of our builds. Put on one zero, their energies agreed within 0.13 meV per atom in nine of ten, but about one magnetic run in fifty ended in another state."}, "notes": ["A learned potential took the relaxation's first steps, and DFT finished it. No distortion of lower symmetry was looked for, except any that an order of spins or orbitals brings, so the crystal may be unstable against one.", "The hull is built from a list of measured and predicted phases of these elements, in the same method. Most of those were relaxed by a learned potential and then loosely by DFT, which in a few left the potential's cell as it was.", "A label such as Eu1 counts that element's sites, in the structure's order.", "Our list of phases has no other structure of this formula, so none was compared.", "r²SCAN can make the volume of a compound of divalent Eu 5% too small.", "r²SCAN can choose the wrong magnetic order, or give one to a crystal that really has none."], "caution": "Some of these results are doubtful; see the notes after them.", "values": {"formation_energy_eV_per_atom": -2.48, "energy_above_hull_meV_per_atom": 7, "cohesive_energy_eV_per_atom": 5.98, "band_gap_eV": 0.85, "gap_is_direct": false, "least_direct_gap_eV": 0.86, "density_g_per_cm3": 4.3, "volume_Å3_per_atom": 9.87, "magnetic_order": "ferromagnetic", "kind_of_order_is_decided_in_this_method": false, "net_moment_μB_per_formula_unit": 14.0, "dimensions_of_bonding": 3, "is_polar": true, "nearest_neighbours_Å": {"H–O": 0.97, "B–O": 1.37, "Eu–O": 2.5}, "neighbours": {"Eu1 and Eu2": "9 O at 2.50 to 2.93 Å", "H1": "1 O at 1.05 Å, facing 1 O at 1.47 Å (O–H···O 178°)", "H2 and H3": "1 O at 0.97 Å, facing 1 O at 2.11 to 2.24 Å (O–H···O 147 to 149°)", "B1, B3 and B5": "4 O at 1.45 to 1.51 Å", "B2 and B4": "3 O at 1.37 Å", "O1, O3, O6, O7 and O10": "2 B at 1.37 to 1.51 Å (118 to 129° apart) and 2 Eu at 2.62 to 2.93 Å", "O2": "1 H at 0.97 Å and 2 Eu at 2.50 and 2.51 Å (Eu–O–Eu 107°)", "O4, O5, O8 and O9": "2 B at 1.37 to 1.50 Å (119 to 122° apart) and 1 Eu at 2.57 to 2.61 Å", "O11": "2 H at 0.97 and 1.05 Å (107° apart) and 2 Eu at 2.64 and 2.66 Å (Eu–O–Eu 106°)"}, "shortest_distances_of_other_pairs_Å": {"Eu–B": 2.9}, "lowest_mixture_of_other_formulas": [{"formula": "Eu3B8O16", "space_group": "P-1", "share_of_atoms": 0.786, "formation_energy_eV_per_atom": -2.88, "structure_is_by_analogy": true}, {"formula": "H2O", "space_group": "Cmc2_1", "share_of_atoms": 0.121, "formation_energy_eV_per_atom": -1.045, "structure_is_from": "the Materials Project"}, {"formula": "H2", "share_of_atoms": 0.062}, {"formula": "Eu12O3(BO3)8", "space_group": "P-62m", "share_of_atoms": 0.031, "formation_energy_eV_per_atom": -3.142, "structure_is_by_analogy": true}], "energy_above_that_mixture_meV_per_atom": 7}, "structure": {"cell": {"a": 6.382, "b": 6.495, "c": 6.518, "alpha": 76.21, "beta": 60.87, "gamma": 61.37}, "sites": [["Eu", "1a", 0, 0, 0], ["Eu", "1a", 0.1779, 0.3902, 0.4174], ["H", "1a", 0.0551, 0.9184, 0.482], ["H", "1a", 0.3679, 0.8808, 0.5023], ["H", "1a", 0.7849, 0.9036, 0.5413], ["B", "1a", 0.3381, 0.3454, 0.9241], ["B", "1a", 0.5766, 0.4388, 0.5127], ["B", "1a", 0.5856, 0.5852, 0.8292], ["B", "1a", 0.5914, 0.9035, 0.9786], ["B", "1a", 0.8282, 0.4929, 0.0716], ["O", "1a", 0.0825, 0.3414, 0.0751], ["O", "1a", 0.1851, 0.996, 0.5615], ["O", "1a", 0.3483, 0.5463, 0.9753], ["O", "1a", 0.4113, 0.3394, 0.6737], ["O", "1a", 0.5031, 0.8384, 0.8621], ["O", "1a", 0.5341, 0.1324, 0.9942], ["O", "1a", 0.6295, 0.4256, 0.2851], ["O", "1a", 0.6716, 0.5498, 0.5765], ["O", "1a", 0.7572, 0.744, 0.0756], ["O", "1a", 0.8202, 0.4409, 0.87], ["O", "1a", 0.9676, 0.8568, 0.4243]], "relaxed_in": "r²SCAN", "before_relaxation": {"source": "a guess, made by putting other elements into another crystal's structure, and relaxing or resizing it with learned potentials", "space_group": "P1", "cell": {"a": 6.396, "b": 6.522, "c": 6.529, "alpha": 76.09, "beta": 61.14, "gamma": 61.33}, "sites": [["Eu", "1a", 0, 0, 0], ["Eu", "1a", 0.1786, 0.3887, 0.4191], ["H", "1a", 0.0533, 0.9169, 0.4817], ["H", "1a", 0.3716, 0.8827, 0.5156], ["H", "1a", 0.7841, 0.8981, 0.5453], ["B", "1a", 0.3371, 0.3433, 0.9278], ["B", "1a", 0.5722, 0.4414, 0.5176], ["B", "1a", 0.5843, 0.5821, 0.8353], ["B", "1a", 0.5946, 0.9006, 0.9793], ["B", "1a", 0.8292, 0.4907, 0.0764], ["O", "1a", 0.0827, 0.3363, 0.0812], ["O", "1a", 0.1895, 0.997, 0.5645], ["O", "1a", 0.3481, 0.5425, 0.9806], ["O", "1a", 0.4036, 0.3455, 0.6777], ["O", "1a", 0.5014, 0.8348, 0.8683], ["O", "1a", 0.5382, 0.1292, 0.9911], ["O", "1a", 0.6255, 0.4313, 0.2901], ["O", "1a", 0.6709, 0.5476, 0.5829], ["O", "1a", 0.7652, 0.7408, 0.0725], ["O", "1a", 0.8192, 0.4373, 0.8766], ["O", "1a", 0.9655, 0.8572, 0.4266]]}}, "notes_on_the_results": {"notes": ["The lowest orders that were compared lie within 1 meV per magnetic atom of each other, so in this method the crystal would order only below about 10 K, if at all, unless other pairs of spins couple more strongly.", "Through its 9 O, each Eu shares a face with 1 B, edges with 3 Eu and 2 B, and corners with 1 Eu and 7 B. Through their 4 O, B1 and B5 each share a face with 1 Eu, and corners with 4 Eu and 4 B (B–O–B 118 to 129°). Through their 3 O, B2 and B4 each share an edge with 1 Eu, and corners with 2 Eu and 3 B (B–O–B 119 to 126°). Through its 4 O, B3 shares edges with 2 Eu, and corners with 2 Eu and 4 B (B–O–B 118 to 122°).", "The formation energy is relative to distorted bcc Eu (antiferromagnetic in r²SCAN), H₂ molecules, α-rhombohedral B and O₂ molecules.", "The relaxed crystal is itself among the listed phases, one built by analogy with a form of Sr₂H₃B₅O₁₁.", "Going by its formulas, the lowest mixture of competing phases holds more trivalent Eu than the crystal does. r²SCAN binds that ion too weakly, and so puts the crystal too low against that mixture.", "The magnetic order is undecided, since the lowest states are too close to rank with confidence.", "The gap depends on the order: in r²SCAN and on the same k-points, another state, with opposed spins and no net moment, has a gap that is 0.09 eV wider.", "The band gap is indirect, from the zone-boundary point k = (0, 0.5, 0.5) to Γ. Both edges of the gap belong to the majority spin. The least direct gap within one spin lies at Γ. r²SCAN puts europium's filled 4f states too high, so the real gap may be much wider than r²SCAN's. Here k is in the reciprocal axes of the conventional cell."]}, "run_times": {"relaxation_and_ground_state": ["The learned potential PET-OMat, first guess at the structure, which DFT may not use (21 atoms): 13 s on 4 vCPUs (Intel Xeon).", "r²SCAN single point, 21 runs (spin-polarised): from 8 s (21 atoms, 4×4×4 k-mesh, light settings) to 3.3 min (42 atoms, 108 k-points) on 16 vCPUs, summing to 13 min.", "r²SCAN relaxation (21 atoms, 120 k-points, spin-polarised, 7 steps): 51 s on 16 vCPUs (Intel Xeon).", "r²SCAN single point with band energies, 2 runs (21 atoms, 216 k-points, spin-polarised): 67 s (bands at 44 k-points) and 2.2 min (bands at 324 k-points) on 16 vCPUs (Intel Xeon).", "Together these used 4.5 vCPU-hours."]}}